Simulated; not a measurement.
{"formula": "Mn3Si5", "space_group": "P-4n2", "property": "relaxed structure and formation energy", "method": {"name": "r²SCAN", "program": "dft", "known_error": "On magnetic metals in our tests, it missed measured formation enthalpies by 0.08 eV per atom and volumes by 2% on average. Its competing phases and elements may have used any of our builds. Put on one zero, their energies agreed within 0.13 meV per atom in nine of ten, but about one magnetic run in fifty ended in another state."}, "notes": ["A learned potential took the relaxation's first steps, and DFT finished it. No distortion of lower symmetry was looked for, except any that an order of spins or orbitals brings, so the crystal may be unstable against one.", "The hull is built from a list of measured and predicted phases of these elements, in the same method. Most of those were relaxed by a learned potential and then loosely by DFT, which in a few left the potential's cell as it was.", "In our tests the cohesive energies of 22 transition metals missed by 0.4 eV per atom on average, and a compound carries its elements' errors in proportion.", "The states at the Fermi level are averaged over about 0.1 eV.", "A label such as Mn1 counts that element's sites, in the structure's order.", "The formation energy is relative to antiferromagnetic δ-Mn (lower in r²SCAN than its usual form) and diamond Si.", "Our list of phases has no other structure of this formula, so none was compared.", "r²SCAN can give a metal moments that are too large, or that the real one lacks, and can choose the wrong order."], "structure": {"cell": {"a": 5.429, "c": 12.887}, "sites": [["Mn", "2a", 0, 0, 0], ["Mn", "2c", 0, 0.5, 0.25], ["Mn", "4e", 0, 0, 0.3232], ["Mn", "4h", 0, 0.5, 0.5862], ["Si", "4f", 0.3367, 0.1633, 0.25], ["Si", "8i", 0.1512, 0.2772, 0.4443], ["Si", "8i", 0.1581, 0.8174, 0.1542]], "relaxed_in": "r²SCAN", "before_relaxation": {"source": "a guess, made by putting other elements into another crystal's structure, and relaxing or resizing it with learned potentials", "space_group": "P-4n2", "cell": {"a": 5.409, "c": 12.788}, "sites": [["Mn", "2a", 0, 0, 0], ["Mn", "2c", 0, 0.5, 0.25], ["Mn", "4e", 0, 0, 0.3241], ["Mn", "4h", 0, 0.5, 0.5868], ["Si", "4f", 0.3354, 0.1646, 0.25], ["Si", "8i", 0.1513, 0.2805, 0.4435], ["Si", "8i", 0.1583, 0.8156, 0.1543]]}}, "values": {"formation_energy_eV_per_atom": -0.21, "energy_above_hull_meV_per_atom": 54, "cohesive_energy_eV_per_atom": 4.34, "band_gap_eV": 0.0, "states_at_fermi_level_per_eV_per_atom": 0.38, "unenhanced_sommerfeld_coefficient_mJ_per_K2_per_mol_of_atoms": 0.89, "density_g_per_cm3": 5.34, "volume_Å3_per_atom": 11.87, "magnetic_order": "ferrimagnetic", "kind_of_order_is_decided_in_this_method": true, "net_moment_μB_per_formula_unit": 1.0, "dimensions_of_bonding": 3, "is_polar": false, "nearest_neighbours_Å": {"Mn–Si": 2.24}, "neighbours": {"Mn1 and Mn4": "8 Si at 2.28 to 2.45 Å and 4 Mn at 2.93 to 2.96 Å", "Mn2": "10 Si (4 at 2.29, 2 at 2.59 and 4 at 2.90 Å) and 4 Mn at 2.87 Å", "Mn3": "8 Si at 2.24 to 2.55 Å and 4 Mn (2 at 2.87 and 2 at 2.96 Å)", "Si1": "5 Mn (2 at 2.24, 2 at 2.45 and 1 at 2.59 Å) and 5 Si (2 at 2.45, 1 at 2.51 and 2 at 2.77 Å)", "Si2": "5 Mn (4 at 2.32 to 2.45 and 1 at 2.90 Å) and 7 Si at 2.59 to 2.92 Å", "Si3": "5 Mn at 2.28 to 2.55 Å and 3 Si (1 at 2.45, 1 at 2.59 and 1 at 2.62 Å)"}, "lowest_mixture_of_other_formulas": [{"formula": "Mn4Si7", "space_group": "C2/m", "share_of_atoms": 0.917, "formation_energy_eV_per_atom": -0.258, "structure_is_from": "our own calculations"}, {"formula": "MnSi", "space_group": "P2_13", "share_of_atoms": 0.083, "formation_energy_eV_per_atom": -0.332, "structure_is_from": "the Materials Project"}], "energy_above_that_mixture_meV_per_atom": 54}, "notes_on_the_results": {"notes": ["The relaxed crystal is itself among the listed phases, one built by analogy with a form of Mn₃Ge₅."]}, "run_times": {"relaxation_and_ground_state": ["The learned potential PET-OMat, first guess at the structure, which DFT may not use (32 atoms): 11 s on 4 vCPUs (AMD EPYC).", "r²SCAN single point (32 atoms, 32 k-points, spin-polarised): 3.8 min on 4 vCPUs (AMD EPYC).", "r²SCAN single point, 9 runs (32 atoms, 147 k-points, spin-polarised, light settings): 2.0 to 7.9 min each on 16 vCPUs (AMD EPYC), summing to 37 min.", "r²SCAN single point (32 atoms, 147 k-points, spin-polarised, light settings): 7.2 min on 32 vCPUs (AMD EPYC).", "r²SCAN relaxation, 3 runs (32 atoms, 100 k-points, spin-polarised): from 56 s (2 steps) to 80 s (9 steps) on 16 vCPUs (AMD EPYC), summing to 3.3 min.", "r²SCAN single point, 80 runs: from 12 s (32 atoms, 147 k-points, light settings) to 3.0 min (64 atoms, 128 k-points, spin-polarised) on 16 vCPUs (AMD EPYC), summing to 85 min.", "r²SCAN single point with band energies, 3 runs (32 atoms, 256 k-points, spin-polarised): from 68 s (bands at 22 k-points) to 1.7 min (bands at 72 k-points) on 16 vCPUs (AMD EPYC), summing to 4.2 min.", "Together these used 39 vCPU-hours."]}}